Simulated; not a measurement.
{"material": "amorphous SiO₂/largely crystalline HfO₂ with an oxide layer of 50% Bi and 50% Sc, at 3.6×10¹⁴ cations/cm²", "family": "thinner and thicker dipole layers between amorphous silica and largely crystalline hafnia", "design": {"dopant": "Sc", "codopant": "Bi", "share": 50, "cations": 4}, "added_cations_1e14_per_cm2": {"Bi": 1.81, "Sc": 1.81}, "method": "Learned potentials made this structure. NEP89 quenched the two films, and PET-MAD relaxed them, and then, with every mass set to 25 u, melted the middle of the stack at 5000 K, held it at 3200 K for 4.5 ps, cooled it to 1400 K in 9 ps and then to 100 K, and relaxed it. r²SCAN at 500 eV (PAW, Γ point, dipole correction) then relaxed it for up to 12 steps, towards 0.12 eV/Å. Atoms tagged 0 stayed where the potentials put them, and those tagged 2 moved as one body. The undoped stacks' and crystalline oxides' values were calculated beforehand in the DFT code, with the same PAW files. A threshold shift is the vacuum step of a blank, which is the same stack with a layer of HfO₂, less this stack's. The blank's layer has as many cations as this one. What HSE06 adds to the blank is taken from a blank with eight. No cell was tested for whether bonds still join the silica to the hafnia.", "check_against_measurements": "At this dose the method failed its check. With La, Al and Y, mean shifts from the blank were 0.165 V off, where predicting no shift gives 0.166, though the three came out in the measured order. From the stack with no layer, which wasn't the check's zero, they were 0.05 V off. The measured values were interpolated or scaled from other doses, and the other elements and quantities are unchecked at this one. No measured shift was compared for Bi. Measured with Sc alone, in other stacks: −0.05 V for a whole film of its oxide, with fixed charge taken out (Adachi et al., ECS Transactions 11(4), 157, 2007).", "limits": "There is no silicon channel, gate metal or fixed charge, and the layer was put at the interface by hand. The potentials have no explicit long-range electrostatics. PET-MAD's energies favour large dipoles more than r²SCAN's do, so it probably exaggerates differences between layers. The slab's free faces can set its gap. The melt's height is fixed by an assumed volume for each oxide, which the added thickness mostly repeats.", "note": "This is one small glass. Its step scatters from glass to glass by 0.6 to 1.2 V, depending on the layer, so only the mean of many is a prediction. A state's shares are as the DFT code divides it among the atoms, and another division would give other shares.", "zero_of_the_shifts": "The blank only adds HfO₂ to HfO₂, which should shift nothing, yet its vacuum step lies 0.21 ± 0.05 V from that of the stack with no layer, for an unknown cause. So the zero of these shifts is unsure by about that much, and those from the blank were mostly more negative than the measured ones.", "threshold_shift_of_all_cells_V": {"mean": -0.332, "standard_error": 0.062, "cells": 126, "mean_from_the_stack_with_no_layer": -0.119}, "r2SCAN": {"vacuum_step_hafnia_less_silica_eV": -1.876, "slab_gap_eV": 3.961, "highest_filled_state_shares": {"O": 0.83, "Si": 0.02, "Hf": 0.01, "Bi": 0.13, "Sc": 0.0}, "lowest_empty_state_shares": {"O": 0.41, "Si": 0.02, "Hf": 0.06, "Bi": 0.5, "Sc": 0.01}, "threshold_shift_V": -0.003, "largest_force_left_eV_per_angstrom": 0.113, "dopants": {"Bi": {"effective_coordination_number": 2.8, "oxygen_bond_angstrom": 2.099, "share_of_its_oxygens_on_Si": 0.5, "share_of_its_oxygens_on_Hf": 0.5}, "Sc": {"effective_coordination_number": 4.54, "oxygen_bond_angstrom": 2.053, "share_of_its_oxygens_on_Si": 0.5, "share_of_its_oxygens_on_Hf": 0.8}}, "Si_O_Si_bridges": 42, "oxygens_on_one_Si": 12, "O_O_bonds": 0}, "structure_from_the_learned_potentials": {"cell_angstrom": [10.5, 10.5, 28.0], "elements": "O Si Si O O Si Si O O Si O O O O O O Si Si O O O O O Si O O O O O Si O O Si Si Si O O O O O Si O Si O O Si O Si O O O O O O Si Si Si O Si O Si O O O O O Si Si Si O O O O O Hf O O O O O Hf O Hf O Hf O O O O Hf O O O O O Hf O Hf Hf O Hf O O Hf Hf O O O O Hf O O Hf O O Hf Hf O Hf Hf O Hf Hf O O O Hf O O O O Hf O Hf O O Hf Hf O O O O O O O Bi O Sc O O O O Bi Sc", "tags": "1000100101101101111100110000111110100111001011001001100111001011001001112222122121212212112222211222212112121122122112121111112121122112221111111111111111", "positions_angstrom": [[1.291, 3.656, 10.882], [0.858, 0.258, 6.738], [0.683, 7.931, 6.39], [0.767, 7.976, 8.02], [5.383, 3.034, 12.615], [5.648, 7.048, 6.644], [1.409, 3.101, 6.803], [3.284, 7.895, 12.28], [6.904, 7.275, 5.592], [2.97, 10.468, 14.384], [9.793, 2.271, 14.702], [8.52, 2.298, 8.265], [3.586, 9.134, 15.101], [7.638, 9.88, 11.96], [2.857, 6.079, 8.11], [2.94, 0.182, 12.731], [2.48, 6.472, 12.279], [6.866, 2.418, 12.646], [10.031, 8.498, 9.872], [1.672, 9.606, 10.497], [10.346, 3.455, 6.545], [1.143, 9.414, 5.856], [1.386, 0.115, 14.79], [9.326, 3.628, 14.031], [4.306, 6.373, 5.989], [8.108, 4.556, 7.044], [7.948, 8.412, 7.677], [8.141, 2.042, 5.792], [10.269, 4.183, 12.808], [7.97, 2.86, 9.765], [10.148, 5.942, 10.908], [2.134, 6.242, 10.677], [4.374, 8.15, 11.13], [8.178, 8.204, 6.056], [7.115, 8.704, 11.091], [1.36, 10.481, 8.261], [1.685, 6.778, 5.862], [2.845, 1.581, 10.436], [6.55, 9.284, 9.688], [4.166, 9.683, 10.623], [8.206, 0.493, 6.346], [6.148, 6.028, 7.793], [10.372, 4.364, 11.212], [6.993, 0.261, 7.441], [3.603, 5.386, 12.669], [2.865, 0.064, 11.096], [1.627, 2.932, 8.39], [8.802, 3.104, 6.869], [1.204, 6.577, 13.197], [5.395, 8.51, 7.374], [6.852, 3.969, 9.295], [9.291, 3.559, 10.356], [4.441, 6.95, 10.012], [9.749, 0.4, 6.86], [2.838, 5.842, 6.516], [2.36, 3.039, 9.843], [9.294, 7.033, 10.052], [7.999, 7.398, 10.94], [6.639, 9.308, 8.109], [1.596, 1.596, 6.17], [10.472, 9.831, 14.727], [2.412, 4.269, 6.23], [6.967, 1.172, 13.68], [7.324, 2.084, 11.048], [9.667, 7.594, 5.867], [8.064, 9.692, 5.351], [3.296, 5.816, 9.638], [0.899, 9.18, 9.111], [7.376, 5.182, 8.361], [8.604, 6.115, 8.894], [0.108, 8.278, 15.258], [3.542, 4.187, 9.756], [4.514, 6.638, 20.838], [4.184, 8.387, 22.648], [3.035, 10.138, 22.223], [6.992, 4.888, 22.602], [5.844, 4.92, 18.899], [9.437, 8.39, 22.646], [7.035, 10.141, 20.643], [9.764, 9.805, 13.312], [0.371, 1.388, 21.116], [0.417, 10.132, 17.223], [5.628, 4.887, 21.124], [8.345, 8.606, 18.48], [3.038, 3.137, 22.22], [1.74, 4.893, 22.599], [6.266, 8.75, 14.867], [7.041, 6.632, 20.641], [5.975, 3.1, 16.93], [7.128, 10.228, 18.578], [4.511, 3.138, 20.83], [4.51, 10.14, 20.838], [9.762, 6.641, 20.833], [1.739, 1.388, 22.589], [9.436, 4.893, 22.649], [1.874, 10.049, 18.504], [3.031, 8.087, 17.88], [8.291, 6.638, 22.226], [5.626, 1.39, 21.127], [9.434, 1.384, 22.644], [8.29, 3.139, 22.231], [3.859, 1.202, 15.03], [1.786, 3.142, 20.636], [1.817, 3.258, 18.496], [4.671, 4.686, 17.138], [7.041, 3.138, 20.644], [3.597, 10.483, 17.619], [9.762, 3.142, 20.84], [9.093, 10.264, 15.652], [7.795, 9.901, 13.921], [9.756, 10.138, 20.828], [6.995, 8.387, 22.594], [9.663, 4.91, 17.213], [1.786, 10.135, 20.635], [1.79, 6.637, 20.636], [7.302, 3.086, 18.48], [7.081, 6.704, 18.407], [4.18, 1.392, 22.648], [4.663, 8.697, 16.761], [3.038, 6.637, 22.224], [3.496, 2.806, 17.53], [4.766, 1.437, 16.837], [1.857, 6.627, 18.553], [3.058, 5.1, 18.263], [8.313, 4.954, 18.731], [8.53, 3.263, 16.888], [0.377, 4.892, 21.121], [0.564, 3.278, 16.995], [1.743, 8.39, 22.593], [4.31, 4.53, 15.233], [0.628, 8.343, 19.006], [8.289, 10.137, 22.225], [6.992, 1.392, 22.603], [9.908, 8.308, 17.234], [5.816, 8.415, 18.897], [4.182, 4.884, 22.643], [0.375, 8.391, 21.118], [5.624, 8.389, 21.124], [0.535, 6.56, 17.072], [5.852, 1.424, 18.981], [0.562, 4.89, 19.02], [8.411, 1.246, 18.333], [7.858, 3.565, 13.301], [6.039, 10.274, 16.866], [9.476, 4.951, 15.037], [6.306, 6.875, 14.06], [5.811, 8.061, 11.914], [10.025, 6.705, 14.104], [8.233, 7.48, 13.696], [5.527, 6.694, 16.851], [1.115, 1.404, 18.996], [8.481, 6.704, 16.886], [3.598, 3.495, 13.572], [9.743, 1.67, 16.62]]}, "structure_after_r2SCAN": {"cell_angstrom": [10.5, 10.5, 28.0], "elements": "O Si Si O O Si Si O O Si O O O O O O Si Si O O O O O Si O O O O O Si O O Si Si Si O O O O O Si O Si O O Si O Si O O O O O O Si Si Si O Si O Si O O O O O Si Si Si O O O O O Hf O O O O O Hf O Hf O Hf O O O O Hf O O O O O Hf O Hf Hf O Hf O O Hf Hf O O O O Hf O O Hf O O Hf Hf O Hf Hf O Hf Hf O O O Hf O O O O Hf O Hf O O Hf Hf O O O O O O O Bi O Sc O O O O Bi Sc", "tags": "1000100101101101111100110000111110100111001011001001100111001011001001112222122121212212112222211222212112121122122112121111112121122112221111111111111111", "positions_angstrom": [[1.335, 3.715, 10.841], [0.858, 0.258, 6.738], [0.683, 7.931, 6.39], [0.767, 7.976, 8.02], [5.371, 3.328, 12.46], [5.648, 7.048, 6.644], [1.409, 3.101, 6.803], [3.17, 8.061, 12.194], [6.904, 7.275, 5.592], [2.896, 10.807, 14.239], [9.62, 2.442, 14.75], [8.52, 2.298, 8.265], [3.439, 9.503, 15.027], [7.333, 10.011, 12.011], [2.857, 6.079, 8.11], [3.003, 0.354, 12.603], [2.411, 6.617, 12.21], [6.821, 2.653, 12.589], [10.06, 8.487, 9.898], [1.678, 9.66, 10.479], [10.346, 3.455, 6.545], [1.143, 9.414, 5.856], [1.301, 0.574, 14.498], [9.29, 3.787, 13.965], [4.306, 6.373, 5.989], [8.108, 4.556, 7.044], [7.948, 8.412, 7.677], [8.141, 2.042, 5.792], [10.361, 4.029, 12.768], [7.993, 2.887, 9.756], [10.089, 5.942, 10.984], [2.066, 6.321, 10.617], [4.33, 8.208, 11.089], [8.178, 8.204, 6.056], [7.051, 8.758, 11.133], [1.36, 10.481, 8.261], [1.685, 6.778, 5.862], [2.902, 1.631, 10.33], [6.564, 9.266, 9.684], [4.188, 9.733, 10.535], [8.206, 0.493, 6.346], [6.148, 6.028, 7.793], [10.394, 4.356, 11.2], [6.993, 0.261, 7.441], [3.616, 5.618, 12.575], [2.897, 0.132, 10.994], [1.627, 2.932, 8.39], [8.802, 3.104, 6.869], [1.146, 6.623, 13.15], [5.395, 8.51, 7.374], [6.852, 3.969, 9.295], [9.338, 3.577, 10.292], [4.4, 7.004, 9.985], [9.749, 0.4, 6.86], [2.838, 5.842, 6.516], [2.394, 3.088, 9.804], [9.272, 7.054, 10.117], [8.056, 7.527, 11.066], [6.639, 9.308, 8.109], [1.596, 1.596, 6.17], [10.394, 10.266, 14.504], [2.412, 4.269, 6.23], [6.82, 1.465, 13.701], [7.348, 2.168, 11.068], [9.667, 7.594, 5.867], [8.064, 9.692, 5.351], [3.274, 5.86, 9.639], [0.899, 9.18, 9.111], [7.376, 5.182, 8.361], [8.536, 6.15, 8.977], [0.179, 8.709, 14.947], [3.565, 4.243, 9.76], [4.492, 7.083, 20.583], [4.162, 8.832, 22.394], [3.013, 10.583, 21.968], [6.971, 5.333, 22.348], [5.821, 5.297, 18.692], [9.415, 8.836, 22.391], [7.013, 10.586, 20.388], [9.544, 10.376, 13.179], [0.35, 1.833, 20.862], [0.528, 10.546, 16.939], [5.606, 5.332, 20.87], [8.318, 8.995, 18.22], [3.016, 3.583, 21.966], [1.718, 5.338, 22.344], [6.066, 8.939, 14.808], [7.019, 7.077, 20.386], [6.038, 3.516, 16.683], [7.12, 10.64, 18.324], [4.489, 3.583, 20.575], [4.488, 10.586, 20.584], [9.74, 7.087, 20.578], [1.717, 1.833, 22.334], [9.414, 5.338, 22.394], [1.92, 10.45, 18.27], [3.008, 8.533, 17.708], [8.269, 7.083, 21.971], [5.604, 1.835, 20.873], [9.412, 1.829, 22.39], [8.268, 3.584, 21.976], [3.779, 1.562, 14.862], [1.764, 3.587, 20.382], [1.84, 3.699, 18.252], [4.654, 5.053, 16.923], [7.02, 3.584, 20.39], [3.67, 10.907, 17.452], [9.74, 3.587, 20.586], [9.047, 10.419, 15.616], [7.635, 10.193, 13.925], [9.734, 10.583, 20.573], [6.973, 8.833, 22.34], [9.674, 5.321, 17.021], [1.764, 10.58, 20.381], [1.768, 7.083, 20.382], [7.286, 3.511, 18.278], [7.086, 7.114, 18.151], [4.158, 1.838, 22.394], [4.683, 9.102, 16.552], [3.016, 7.082, 21.969], [3.58, 3.188, 17.463], [4.796, 1.859, 16.599], [1.807, 7.073, 18.276], [2.998, 5.543, 17.952], [8.284, 5.428, 18.512], [8.649, 3.622, 16.853], [0.355, 5.337, 20.867], [0.656, 3.735, 16.72], [1.721, 8.835, 22.338], [4.209, 4.704, 15.071], [0.582, 8.784, 18.741], [8.267, 10.582, 21.97], [6.97, 1.837, 22.349], [9.877, 8.776, 16.94], [5.789, 8.853, 18.625], [4.16, 5.329, 22.389], [0.354, 8.837, 20.863], [5.602, 8.834, 20.87], [0.52, 6.996, 16.754], [5.862, 1.844, 18.728], [0.531, 5.33, 18.768], [8.438, 1.609, 18.2], [7.838, 3.802, 13.204], [6.074, 10.708, 16.577], [9.436, 5.191, 14.857], [6.349, 7.032, 14.073], [5.751, 8.033, 11.888], [10.021, 7.015, 14.089], [8.213, 7.864, 13.765], [5.522, 7.009, 16.649], [1.03, 1.843, 18.7], [8.481, 7.098, 16.607], [3.54, 3.69, 13.362], [9.888, 2.011, 16.663]]}, "run_times": ["melt and quench of 2 cells with the learned potential PET-MAD, 64 runs (154 atoms): 2,175 to 4,203 s each on 4 vCPUs (AMD EPYC, Intel Xeon).", "r²SCAN relaxation, 128 runs (154 atoms): 75 to 1,168 s each on 16 vCPUs (AMD EPYC, Intel Xeon).", "HSE06 single point, 4 runs (154 atoms): 345 to 671 s each on 16 vCPUs (AMD EPYC, Intel Xeon)."]}